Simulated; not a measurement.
{"formula": "Ba2MgMoO6", "space_group": "Fm-3m", "property": "point defect", "of": {"defect": "Dy on Ba's site"}, "method": {"name": "r²SCAN supercell at one k-point, searched from several starting structures in PBEsol, corrected for its size, and set against HSE06's band edges, with the 4f electrons of Dy held in the core, as many as Dy³⁺ has", "program": "VASP 6.6.1, with our DFT code for the band edges and the permittivity, and pydefect 0.10.1 for the correction", "known_error": "This sort of defect wasn't checked systematically, but donors' levels deeper than 0.1 eV were 0.4 eV from measured ones on average, and anion vacancies' 0.6 eV; any level at which the 4f shell of Dy gains or loses an electron is missing, and so is any charge that needs one; formation energies were 0.5 eV off for Schottky and Frenkel pairs, nearly all in halides, and a like calculation of neutral oxygen vacancies was 0.8 eV off."}, "notes": ["Charges from +1 to −1 were calculated, in a supercell of 60 atoms whose images lie 9.9 Å apart. There, at one mean-value k-point, away from Γ, VASP relaxed twelve defect structures with PBEsol, and then, with r²SCAN, the best at each charge that the defect held. A relaxation stops, often at its first step in the second functional, once it is predicted to gain under 4 meV more in the first or 8 meV in the second, and that gain is counted. One that runs out of steps may have up to 50 meV left. The size correction (after Kumagai and Oba) uses a static permittivity of 23.", "Only the nearest neighbours are listed, so longer bonds may be left out. In such a compound of Mo, HSE06's gap may be too wide as well as too narrow, and the levels' depths err with it. The edges' error also passes into the formation energies of charged states, and of those with a shallow or localised carrier.", "The remaining notes are on the crystal's structure and ground state.", "The gap in r²SCAN is typically 20 to 30% too narrow, by our tests."], "caution": "Some of these results are doubtful; see the notes after them.", "structure": {"cell": {"a": 8.098}, "sites": [["Ba", "8c", 0.25, 0.25, 0.25], ["Mg", "4a", 0, 0, 0], ["Mo", "4b", 0.5, 0.5, 0.5], ["O", "24e", 0.2618, 0, 0]], "relaxed_in": "r²SCAN", "starting_structure": "a calculated one from the Materials Cloud three-dimensional crystals database, as copied in the data set Massive Atomic Diversity"}, "values": {"host_band_gap_eV": 3.46, "stable_charges": [1, 0], "further_charges_may_be_stable": true, "transition_levels": [{"charges": "+1/0", "above_valence_band_eV": 2.7, "below_conduction_band_eV": 0.76, "kind": "electron localised at the defect"}], "formation_energy_with_fermi_level_at_valence_band_top_eV": {"+1": -1.56, "0": 1.14}, "formation_energy_with_fermi_level_in_mid_gap_eV": 0.17, "growth_for_these_energies": {"favours_the_defect": "most", "chemical_potentials_from_elements_at_0_K_eV": {"Dy": -4.84, "Ba": -3.11}, "in_equilibrium_with": ["solid MgO from the Materials Project", "solid BaMoO₄ from the Materials Project", "solid Dy₅Mo₂O₁₂ from the Materials Project", "solid Dy₄Mo₄O₁₁ from the Materials Project"]}, "unpaired_electrons_outside_4f_shells": {"+1": 0, "0": 1}, "capture_of_a_carrier": {"charge_before": 0, "captures": "hole", "zero_phonon_line_eV": 2.7, "relaxation_energy_eV": 0.84, "mean_phonon_energy_meV": 74, "huang_rhys_factor": 11.4, "classical_barrier_to_nonradiative_capture_eV": 1.03, "emission_peak_if_radiative_eV": 1.86, "emission_width_at_300_K_eV": 0.62}}, "ground_state": {"method": "r²SCAN", "program": "our DFT code", "energy_above_hull_meV_per_atom": 0, "magnetic_order": "none"}, "notes_on_the_results": {"notes": ["Aligned by the mean electrostatic potential, HSE06's valence-band top lies 0.75 eV below r²SCAN's, and its conduction-band bottom 0.24 eV above r²SCAN's, whose gap is 2.47 eV with the supercell's settings. Unless it is said below, a deep level stays put while those edges move, so its depth changes by that edge's shift.", "At the level (+1/0) the electron is localised on a single Mo (one with 6 O neighbours). Its energy is taken from the orbital that it fills, in the distorted cell with that orbital empty, since r²SCAN would spread it out, and moves with the conduction-band bottom from r²SCAN to HSE06. It isn't known whether the defect can turn negative, since no starting structure put a second electron into the first one's distortion.", "At a charge of +1, it has 8 O at 2.33 to 2.82 Å, where Ba had 12 O at 2.86 Å (of which 4 O are now 3.32 Å away), and lies 0.6 Å off the site. At a charge of 0 the defect has the localised electron. 69% of its orbital is on one Mo, with 16% in all on two O nearby. The Mo's 6 bonds to O, of 1.88 to 2.00 Å, change by between −0.01 and +0.07 Å.", "At a charge of 0 the defect can capture a hole from the valence-band top, which frees 2.70 eV. The atoms then move, by 2.2 amu^½ Å in mass-weighted distance, and give 0.84 eV to phonons, so the emission peaks at 1.86 eV. Of that relaxation, 0.38 eV is the correction for the cell's size, mostly for the ions' polarisation beyond it. The motion and its forces are only those within the cell. By the forces that set off that motion, the phonons' mean energy is 74 meV, and so the Huang–Rhys factor is 11. That makes the band 0.59 eV wide at half its height in the cold, and 0.62 eV at 300 K. The two states' parabolas cross 1.0 eV up, which is the classical barrier to capture without light. Any error in HSE06's gap passes into these energies. Stiff modes rule the phonons' mean energy, so the Huang–Rhys factor is a lower bound. This isn't the light of a transition within Dy's own d or f shells, which wasn't calculated. The hole is taken from its band's edge, though by this method it first traps itself in this crystal, by 0.47 eV, which would lower the zero-phonon line by as much. In our tests in GaN, this method's emission peaks were 0.15 to 0.9 eV too low.", "The 4f electrons of Dy are held in the core, so any band edge, level or trapping that they would bring is left out. At a charge of −1 the extra electrons spread widely from each of the search's usual starting structures that settled in PBEsol, whose conduction band lies too low. So four distorted starting structures were relaxed again at a k-point where that band lies 0.06 eV higher. None gave a settled structure with those electrons localised in the gap. A DX centre isn't ruled out.", "By this method an electron also traps itself in the perfect crystal, by 0.27 eV, so no more than the rest of its depth binds it to the defect.", "O₂ is taken as no richer than at 1000 K and 1 bar, and all else is at 0 K. With the Fermi level less than 1.56 eV above the valence-band top its energy is below zero, so it would form until it had pushed the Fermi level back."]}, "run_times": {"this_property": ["Our DFT code, r²SCAN single point (10 atoms, 4×4×4 k-mesh): 5 s on 4 vCPUs (AMD EPYC).", "Our DFT code, HSE06 single point (10 atoms, 4×4×4 k-mesh): 8 s on 16 vCPUs (AMD EPYC).", "Our DFT code, r²SCAN single point with band energies (10 atoms, 5×5×5 k-mesh, bands at 4 k-points): 6 s on 4 vCPUs (Intel Xeon).", "Our DFT code, r²SCAN DFPT Γ-point phonons, permittivity and Born charges with their ground state (10 atoms, 5×5×5 k-mesh, further k-points of its own for the field's response): 22 s on 16 vCPUs (Intel Xeon).", "pydefect, finite-size charge corrections, 20 runs: 1 to 3 s each on 4 vCPUs, summing to 40 s.", "Its runs, timed or not, include those on the perfect crystal, and any on an element, but not those behind its hull of competing phases."]}}